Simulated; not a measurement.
{"formula": "C6H16Br4CuN2", "space_group": "P-1", "property": "orbital make-up of the electronic states", "method": {"name": "r²SCAN+rVV10, with Löwdin's projections of the states", "program": "our DFT code", "known_error": "In our tests on 61 crystals, our DFT code and VASP agreed within 0.05 eV on a centre and 1 point on a share nine times in ten, but another choice of orbitals often changes a share by 10 to 60% of itself, and typically moves a centre by 0.1 eV, or by 0.3 for an early metal's d and 0.7 for a metal's p."}, "notes": ["Our DFT code projects the states on free atoms' orbitals, made orthogonal by Löwdin's method, and our own script averages over energy, so counts and shares are approximate.", "A shell's centre is the mean energy of the middle 80% of its filled states, over all its element's atoms, and its marks are the means around their 10% and 90% points. Its count includes its share of the bonds, so a formally empty shell has one too.", "Energies are from the valence-band top, and states are counted down to −12 eV. A shell may have gaps between its marks, so its centre is a mean and needn't be a level. Weight in a distant band can pull a mark far out, and the centre too.", "The shares of the highest filled and the lowest empty state are means over any states that are degenerate with them. Those within 0.3 eV can differ, since a flatter band nearby can outweigh that state.", "The rest of the states lies in shells that aren't named, such as most elements' outer s, or in no orbital, as between the atoms. Most metals' empty p shells aren't projected on, so their neighbours' counts and shares take in part of that weight.", "These states are calculated without spin–orbit coupling, which would split Br 4p.", "The remaining notes are on the crystal's structure and ground state.", "r²SCAN binds monovalent Cu in halides too weakly against divalent Cu and the metal, by 0.3 to 0.5 eV for each Cu atom in our tests against measurement. So it makes the real CuCl, CuBr and CuI unstable, and halides with less Cu too stable.", "Without a U, the gap in r²SCAN+rVV10 of a compound with moments on an open d shell can be several times too narrow.", "r²SCAN+rVV10 can choose the wrong magnetic order, or give one to a crystal that really has none."], "caution": "Some of these results are doubtful; see the notes after them.", "structure": {"cell": {"a": 7.012, "b": 7.049, "c": 13.511, "alpha": 92.74, "beta": 98.13, "gamma": 90.11}, "sites": [["N", "2i", 0.0142, 0.4246, 0.0973], ["N", "2i", 0.4414, 0.0256, 0.5971], ["H", "2i", 0.0641, 0.3192, 0.1451], ["H", "2i", 0.0562, 0.4753, 0.8622], ["H", "2i", 0.048, 0.7752, 0.0219], ["H", "2i", 0.156, 0.2971, 0.5968], ["H", "2i", 0.1956, 0.3927, 0.4831], ["H", "2i", 0.2187, 0.0353, 0.4775], ["H", "2i", 0.2608, 0.3952, 0.0276], ["H", "2i", 0.2773, 0.5736, 0.1266], ["H", "2i", 0.261, 0.8576, 0.8991], ["H", "2i", 0.3686, 0.6309, 0.9056], ["H", "2i", 0.3442, -0.0056, 0.6453], ["H", "2i", 0.3809, 0.4038, 0.588], ["H", "2i", 0.4039, 0.7956, 0.0109], ["H", "2i", 0.3991, 0.2207, 0.3694], ["H", "2i", 0.4037, 0.7508, 0.5322], ["H", "2i", 0.4521, 0.8864, 0.3635], ["Cu", "2i", 0.0298, 0.9229, 0.2491], ["C", "2i", 0.1264, 0.6618, 0.9873], ["C", "2i", 0.1847, 0.5109, 0.0615], ["C", "2i", 0.2634, 0.3171, 0.5472], ["C", "2i", 0.3005, 0.741, 0.9479], ["C", "2i", 0.3379, 0.1288, 0.5107], ["C", "2i", 0.4754, 0.1575, 0.4356], ["Br", "2i", 0.095, 0.7982, 0.6785], ["Br", "2i", 0.2075, 0.6623, 0.322], ["Br", "2i", 0.263, 0.2379, 0.8175], ["Br", "2i", 0.2767, 0.064, 0.1721]], "relaxed_in": "r²SCAN+rVV10", "starting_structure": "a measured one from the Crystallography Open Database"}, "values": {"filled_shells": {"N 2p": {"electrons_per_atom": 3.5, "centre_eV": -7.92, "lower_mark_eV": -10.7, "upper_mark_eV": -3.9}, "H 1s": {"electrons_per_atom": 0.6, "centre_eV": -5.61, "lower_mark_eV": -9.9, "upper_mark_eV": -3.5}, "Cu 3d": {"electrons_per_atom": 9.4, "centre_eV": -1.98, "lower_mark_eV": -3.3, "upper_mark_eV": -0.3}, "C 2p": {"electrons_per_atom": 2.9, "centre_eV": -5.31, "lower_mark_eV": -8.8, "upper_mark_eV": -3.5}, "Br 4p": {"electrons_per_atom": 5.6, "centre_eV": -1.44, "lower_mark_eV": -3.2, "upper_mark_eV": -0.3}}, "shares_within_0.3_eV_of_the_valence_band_top_percent": {"Br 4p": 69, "Cu 3d": 28, "C 2p": 1, "N 2p": 1, "the rest": 1}, "shares_within_0.3_eV_of_the_conduction_band_bottom_percent": {"Br 4p": 51, "Cu 3d": 46, "C 2p": 1, "the rest": 2}, "shares_of_the_highest_filled_state_percent": {"Br 4p": 68, "Cu 3d": 29, "N 2p": 1, "the rest": 1}, "shares_of_the_lowest_empty_state_percent": {"Br 4p": 49, "Cu 3d": 47, "C 2p": 1, "the rest": 3}}, "ground_state": {"method": "r²SCAN+rVV10", "program": "our DFT code", "energy_above_hull_meV_per_atom": 77, "magnetic_order": "antiferromagnetic", "kind_of_order_is_decided_in_this_method": false}, "notes_on_the_results": {"notes": ["What a shell has below the lowest energy that is counted, as in the 2s bands of N, O and F, is left out, so its count can be short. That limit may run through a band here, so the marks and centres of N 2p may depend on it.", "The remaining notes are on the crystal's structure and ground state.", "The magnetic order is undecided, since the lowest states are too close to rank with confidence."]}, "run_times": {"this_property": ["Our DFT code, r²SCAN+rVV10 single point with density of states (58 atoms, 60 k-points, 320-point k-mesh for the density of states, spin-polarised): 14 min on 16 vCPUs (AMD EPYC)."]}}